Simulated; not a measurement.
{"formula": "KReH2Br8", "space_group": "P-1", "property": "relaxed structure and formation energy", "method": {"name": "r²SCAN+rVV10", "program": "dft", "known_error": "On layered crystals in our tests, it missed measured formation enthalpies by 0.08 eV per atom and volumes by 1.9% on average. Its competing phases and elements may have used any of our builds. Put on one zero, their energies agreed within 0.13 meV per atom in nine of ten, but about one magnetic run in fifty ended in another state."}, "notes": ["The values with spin–orbit coupling rest on a further run, with no atom moved and the spins started along c. All the others leave it out.", "The hull is built from a list of measured and predicted phases of these elements, in the same method. Most of those were relaxed by a learned potential and then loosely by DFT, which in a few left the potential's cell as it was.", "In our tests the cohesive energies of 22 transition metals missed by 0.4 eV per atom on average, and a compound carries its elements' errors in proportion.", "A label such as Br1 counts that element's sites, in the structure's order.", "The formation energy is relative to bcc K, hcp Re, H₂ molecules and solid Br₂.", "Our list of phases has no other structure of this formula, so none was compared.", "Without a U, the gap in r²SCAN+rVV10 of a compound with moments on an open d shell can be several times too narrow.", "The magnetic orders were compared without spin–orbit coupling, which is strong on Re, and can change which is lowest.", "r²SCAN+rVV10 can choose the wrong magnetic order, or give one to a crystal that really has none."], "caution": "Some of these results are doubtful; see the notes after them.", "values": {"formation_energy_eV_per_atom": -0.585, "energy_above_hull_meV_per_atom": 33, "cohesive_energy_eV_per_atom": 2.71, "band_gap_eV": 0.05, "gap_is_direct": false, "least_direct_gap_eV": 0.08, "density_g_per_cm3": 4.16, "volume_Å3_per_atom": 28.82, "magnetic_order": "ferromagnetic", "kind_of_order_is_decided_in_this_method": false, "net_moment_μB_per_formula_unit": 2.0, "formation_energy_with_spin_orbit_eV_per_atom": -0.582, "band_gap_with_spin_orbit_eV": 0.0, "dimensions_of_bonding": 2, "is_polar": false, "nearest_neighbours_Å": {"H–Br": 1.45, "Re–Br": 2.46, "K–Br": 3.28}, "neighbours": {"K": "8 Br (6 at 3.28 to 3.46 and 2 at 3.98 Å)", "Re": "6 Br (2 at 2.46, 2 at 2.47 and 2 at 2.50 Å) [ReBr₆ octahedron]", "H": "1 Br at 1.45 Å, facing 1 Br at 2.33 Å (Br–H···Br 178°)", "Br1 and Br2": "1 Re at 2.46 to 2.50 Å and 1 K at 3.28 to 3.29 Å", "Br3": "1 H at 2.33 Å (bonded to another atom) and 1 Re at 2.47 Å", "Br4": "1 H at 1.45 Å and 2 K at 3.46 and 3.98 Å (K–Br–K 117°)"}, "lowest_mixture_of_other_formulas": [{"formula": "K2ReBr6", "space_group": "C2/m", "share_of_atoms": 0.375, "formation_energy_eV_per_atom": -1.178, "structure_is_from": "OQMD"}, {"formula": "HBr", "space_group": "Cmc2_1", "share_of_atoms": 0.333, "formation_energy_eV_per_atom": -0.264, "structure_is_from": "the Materials Project"}, {"formula": "ReBr5", "space_group": "P-1", "share_of_atoms": 0.25, "formation_energy_eV_per_atom": -0.356, "structure_is_from": "OQMD"}, {"formula": "Br2", "share_of_atoms": 0.042}], "energy_above_that_mixture_meV_per_atom": 33}, "structure": {"cell": {"a": 6.36, "b": 6.414, "c": 8.983, "alpha": 74.97, "beta": 82.19, "gamma": 78.87}, "sites": [["K", "1a", 0, 0, 0], ["Re", "1b", 0, 0, 0.5], ["H", "2i", 0.4354, 0.7275, 0.2732], ["Br", "2i", 0.1342, 0.2336, 0.2492], ["Br", "2i", 0.0999, 0.25, 0.6356], ["Br", "2i", 0.3611, 0.775, 0.525], ["Br", "2i", 0.4883, 0.6999, 0.116]], "relaxed_in": "r²SCAN+rVV10", "before_relaxation": {"source": "a calculated one from the Alexandria database", "space_group": "P-1", "cell": {"a": 6.867, "b": 7.141, "c": 9.188, "alpha": 74.19, "beta": 82.93, "gamma": 76.34}, "sites": [["K", "1a", 0, 0, 0], ["Re", "1b", 0, 0, 0.5], ["H", "2i", 0.4144, 0.7433, 0.2662], ["Br", "2i", 0.0817, 0.2302, 0.2518], ["Br", "2i", 0.103, 0.2193, 0.6328], ["Br", "2i", 0.3519, 0.8009, 0.5], ["Br", "2i", 0.4597, 0.7071, 0.1139]]}}, "notes_on_the_results": {"notes": ["DFT reaches this structure both by itself and after a learned potential has taken the relaxation's first steps. No distortion of lower symmetry was looked for, except any that an order of spins or orbitals brings, so the crystal may be unstable against one.", "Another state ties with parallel spins, which are shown by convention.", "The strongest bonds, judged by their lengths, form layers, and the shortest contact between those is H–Br at 3.37 Å. Between atoms other than H it is Br–Br at 3.61 Å.", "The magnetic order is undecided, since the lowest states are too close to rank with confidence.", "The band gap is indirect, from a point near k = (0.17, 0.23, −0.37) to a point near k = (0.02, 0.2, −0.04). Both edges of the gap belong to the majority spin. The least direct gap within one spin lies at a point near k = (0.14, 0.24, −0.33). Here k is in the reciprocal axes of the conventional cell.", "With spin–orbit coupling any gap is at most 0.05 eV."]}, "run_times": {"relaxation_and_ground_state": ["The learned potential PET-MAD, first guess at the structure, which DFT may not use (12 atoms): 12 s on 4 vCPUs (Intel Xeon).", "r²SCAN+rVV10 single point, 23 runs: from 5 s (12 atoms, 90 k-points, light settings) to 34 s (48 atoms, 24 k-points, spin-polarised, light settings) on 16 vCPUs, summing to 6.7 min.", "r²SCAN+rVV10 relaxation, 6 runs (spin-polarised): from 23 s (12 atoms, 60 k-points, 2 steps) to 1.7 min (12 atoms, 120 k-points, 9 steps) on 16 vCPUs (Intel Xeon), summing to 5.1 min.", "r²SCAN+rVV10 single point with band energies, 4 runs (12 atoms, spin-polarised): from 19 s (90 k-points, bands at 22 k-points) to 49 s (320 k-points, bands at 357 k-points) on 16 vCPUs (Intel Xeon), summing to 2.4 min.", "r²SCAN+rVV10+SOC single point with band energies, 2 runs (12 atoms, 90 k-points): 42 s (with a search for the band edges over many further k-points) and 60 s (bands at 22 k-points) on 16 vCPUs (Intel Xeon).", "Together these used 4.2 vCPU-hours."]}}